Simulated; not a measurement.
{"formula": "Sc6Si2Bi", "space_group": "Immm", "property": "magnetic ground state among collinear orders", "method": {"name": "r²SCAN", "program": "dft", "known_error": "On metals with no moment on V to Ni or in an f shell in our tests, it told rightly whether a magnet has a net moment or is an antiferromagnet in 4 of 7, gave moments to 7 of 18 that have no magnetic order, and made weak magnets' moments several times too large. Its competing phases and elements may have used any of our builds. Put on one zero, their energies agreed within 0.13 meV per atom in nine of ten, but about one magnetic run in fifty ended in another state."}, "notes": ["The moments are spins alone, and a site's is that within a sphere whose radius is about 0.4 of its atom's shortest bond.", "A label such as Sc1 counts that element's sites, in the structure's order.", "The values with spin–orbit coupling rest on a further run, with no atom moved and the spins started along c. All the others leave it out.", "r²SCAN can give a metal moments that are too large, or that the real one lacks, and can choose the wrong order."], "caution": "Some of these results are doubtful; see the notes after them.", "values": {"magnetic_order": "antiferromagnetic", "kind_of_order_is_decided_in_this_method": true, "net_moment_μB_per_formula_unit": 0.0, "site_moments_μB": {"Sc1": [0.43, -0.43], "Sc2": [0.2, -0.2], "Sc3": [0.22, -0.22], "Bi1": [0.07, -0.07]}, "with_spin_orbit": {"sizes_of_spin_moments_μB": {"Sc": {"from": 0.21, "to": 0.44}}}, "without_it_on_the_same_k_points": {"sizes_of_spin_moments_μB": {"Sc": {"from": 0.21, "to": 0.43}}}, "list_of_orders": [{"order": "the ground state's order (spins opposed in all of the Sc1–Sc2 pairs at 3.19 Å, none of the Sc3–Sc3 pairs at 3.51 Å, none of the Sc2–Sc2 pairs at 3.57 Å, none of the Sc1–Sc1 pairs at 3.79 Å and all at 4.41 Å)", "energy_meV_per_magnetic_atom": -4.4}, {"order": "parallel spins", "energy_meV_per_magnetic_atom": 0}, {"order": "spins opposed in none of the Sc1–Sc1 pairs at 3.79 Å and all at 4.41 Å (0.4 μB on only 1/3 of the Sc)", "energy_meV_per_magnetic_atom": 13.7}]}, "structure": {"cell": {"a": 8.705, "b": 8.93, "c": 10.01}, "sites": [["Sc", "8l", 0, 0.2903, 0.2431], ["Sc", "8m", 0.2016, 0, 0.1784], ["Sc", "8n", 0.2853, 0.3053, 0], ["Si", "4g", 0, 0.1355, 0], ["Si", "4i", 0, 0, 0.3803], ["Bi", "2b", 0, 0.5, 0.5], ["Bi", "2d", 0.5, 0, 0.5]], "relaxed_in": "r²SCAN", "starting_structure": "a calculated one from the Alexandria database"}, "ground_state": {"method": "r²SCAN", "program": "dft", "energy_above_hull_meV_per_atom": 85}, "notes_on_the_results": {"notes": ["By their coarse meshes of k-points, the list's energies can be several meV off.", "Spins are parallel out to 3.29 Å, and opposed in all of the Sc1–Sc3 pairs at 3.48 Å and in none of the Sc3–Sc3 pairs at 3.74 Å. That leaves out the Sc atoms with smaller moments.", "This is the lowest state found from 22 collinear starts. The list's distances and energies, per magnetic atom, are from rougher runs with fewer k-points, on the structure relaxed from parallel spins. With the two compared states relaxed and with the full k-points, this state lies 5.0 meV per magnetic atom below parallel spins. The list leaves out further states, from +14.3 up. The atoms that count as magnetic here are 2/3 of the Sc."]}}